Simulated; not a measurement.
{"formula": "LiFeCr4O8", "space_group": "F-43m", "property": "magnetocrystalline anisotropy and orbital moments", "method": {"name": "r²SCAN with spin–orbit coupling, in the projected form, by second variation, without the spins' canting", "program": "dft", "known_error": "On insulators with first-row d³ or high-spin d⁵ ions in our tests, it missed the measured anisotropy by up to 0.35 meV per magnetic atom. On eight of those in the DFT code, second variation missed by up to 0.13 meV, which was half of that crystal's measured value, and gave the wrong sign for one with a tiny anisotropy. r²SCAN has no unique form for spins that can tilt. On 60 random magnets with small cells, in the DFT code but with older PAW data and coarser k-meshes, the spin–orbit part in its multicollinear form, which we trust less, differed from the projected form's by a median of 21%, and had the other sign for 6."}, "notes": ["These values belong to the calculated collinear order, which may well not be the real one, and another order would have others.", "In the calculated order, spins are opposed in half of the Cr–Cr pairs at 2.87 Å and in half at 3.00 Å. The real crystal's pattern can be another.", "The anisotropy is for 0 K, and includes the dipolar energy. We haven't tested the orbital moments against measurements.", "An element's sites are numbered as they come in the structure.", "The remaining notes are on the crystal's structure and ground state.", "In our tests on oxides, the gap in r²SCAN with a U missed measured ones by 0.5 eV on average, and was about as often too wide as too narrow.", "r²SCAN+U can choose the wrong magnetic order, or give one to a crystal that really has none."], "caution": "The crystal's structure or ground state is in some doubt; see the notes after the results.", "structure": {"cell": {"a": 8.289}, "sites": [["Li", "4a", 0, 0, 0], ["Fe", "4c", 0.25, 0.25, 0.25], ["Cr", "16e", 0.6278, 0.6278, 0.6278], ["O", "16e", 0.3832, 0.3832, 0.3832], ["O", "16e", 0.8631, 0.8631, 0.8631]], "relaxed_in": "r²SCAN+U (U = 2.5 eV on Fe and 1 eV on Cr)", "starting_structure": "a calculated one, made by putting other elements into a structure from the Materials Project or the Crystallography Open Database and relaxing it with the learned potential PET-OMat"}, "values": {"anisotropy_constant_MJ_per_m3": -0.4, "anisotropy_energy_meV_per_magnetic_atom": -0.071, "easy_plane_at_right_angles_to": "[1 −1 −1]", "direction_is_clear_of_the_known_error": false, "spin_magnetisation_T": 0.08, "orbital_moments_μB": {"spins along [1 −1 −1]": {"Fe": 0.024, "Cr": -0.023}, "spins along [110]": {"Fe": 0.026, "Cr": -0.023}}}, "measured": ["Measured on Li0.5Fe0.5Cr2O4 (alloy, spinel, F-43m): saturation moment per atom 0.0143 μB."], "ground_state": {"method": "r²SCAN+U", "program": "dft", "energy_above_hull_meV_per_atom": 0, "magnetic_order": "ferrimagnetic", "kind_of_order_is_decided_in_this_method": false}, "notes_on_the_results": {"notes": ["Spin–orbit coupling is added to the collinear state by second variation. In r²SCAN the spin moments within atomic spheres are Fe −3.67; Cr 2.33 and −2.35; O1 −0.13 μB. This calculation leaves out the U, so its moments and gap differ from the ground state's. The magnetic atoms are taken to be those of Fe and Cr. Without spin–orbit coupling, and on a rough k-mesh, the gap is about 1.0 eV.", "The spins come out lying in the plane at right angles to [1 −1 −1]. Along [1 −1 −1] they cost 0.071 meV per magnetic atom more, so K = −0.40 MJ/m³. In our tests on insulators semilocal functionals have missed by as much as this K, so which direction is easiest is in some doubt. The order has less symmetry than the crystal, and these directions are for one of its domains.", "In meV per magnetic atom, the energy along [110] less that along [1 −1 −1] is made of −0.006 from spin–orbit coupling in second variation and −0.065 from the dipolar fields between the atoms (without a sample's shape). Half the change in each element's spin–orbit energy is Li +0.000, Fe −0.011, Cr +0.003, O +0.001. That splits what two elements cause together equally between them, and would add up to the first part if second order were exact.", "Orbital moments are means over a site's atoms, projected on orthogonalised (Löwdin) atomic orbitals, in second variation, and positive where parallel to the atom's spin.", "The anisotropy field 2|K|/M would be 12.3 T, but no field, magnetic hardness or energy product is given as a value where μ₀M is under 0.2 T.", "The dipolar part is summed over the spin density of the run without spin–orbit coupling. It leaves out each atom's field on itself, taking an atom to be all the points that lie nearest to it. With touching spheres as the atoms, it would be −0.064 meV per magnetic atom, in place of −0.065.", "In its projected form, r²SCAN sees the spin density only along the direction that is being tested, so a tilt of the spins away from that direction has no exchange field. Symmetry lets the spins cant when they lie along some of these directions. The projected form leaves out the energy of that canting, which can exceed the whole anisotropy, and reverse its sign. Second variation in the multicollinear form, which includes canting but can also give an ion a false anisotropy, above all one of spin ½, would make the whole energy along [110] less that along [1 −1 −1] −0.070 meV per magnetic atom, in place of −0.071.", "The finest k-mesh has 512 points, with a smearing of 0.05 eV. The directions are compared by their free energies at that smearing. The PAW data and the cutoff, of 594 eV, are the defaults of the DFT code.", "The remaining notes are on the crystal's structure and ground state.", "The magnetic order is undecided, since the lowest states are too close to rank with confidence.", "In its magnetic order, a distortion strains the crystal by up to 0.9% and shifts atoms by up to 0.01 Å, which is averaged out in the structure that is given."]}, "run_times": {"this_property": ["r²SCAN single point (14 atoms, 4×4×4 k-mesh, spin-polarised): 15 s on 4 vCPUs (Intel Xeon).", "NumPy and SciPy, dipolar sum over the spin density: 9 s on 4 vCPUs (Intel Xeon).", "r²SCAN single point with force-theorem magnetic anisotropy, continued from the converged state, 2 runs (14 atoms, 4×4×4 k-mesh, 8×8×8 k-mesh for the non-self-consistent bands, spin-polarised): 97 s to 2.2 min each on 4 vCPUs (Intel Xeon).", "Together these used 17 vCPU-minutes."]}}